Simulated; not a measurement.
{"fragment": "H", "formula": "H", "covered_by": "chd*, 2 in the cell, or 1.2 a nm²", "abbreviations": {"chd": "1,3-cyclohexadiene, C6H8"}, "face": "Ru(10-15)", "about": "Part of a network of reactions for the thermal atomic layer deposition of Ru on itself. The slab was cut from the crystal at rev-vdW-DF2's lattice (a = 2.711, c = 4.276 Å), and is 7.2 Å thick, with its lowest 50% of atoms held. It has narrow (0001) terraces, between steps of both close-packed sorts. In rev-vdW-DF2's tests of this slab with Cl, CO and an adatom, a finer k-mesh than the energies' moved an energy of adsorption by up to 0.01 eV (0.6%), a wider cell (where the site was the same) by 0.01 eV (0.6%), and more held layers by 0.13 eV (7.0%), where the percentages are of those energies' mean size.", "method": "Plane-wave PAW DFT in our DFT code. rev-vdW-DF2 made the structures and vibrations, from starts that learned potentials proposed, and r²SCAN+rVV10, optB88-vdW and RPBE are single points on those structures. optB88-vdW is close kin to rev-vdW-DF2, so their agreement shows little. RPBE has no dispersion, so it binds large fragments too weakly, to the slab and to each other. A star marks what is adsorbed. Energies are electronic, with no zero-point energy unless they say so. PET-MAD ran with D3 dispersion. The slab is Ru100, with its lowest 50 atoms held, in a cell of 1.69 nm² by 25 Å, with a dipole correction. Its k-mesh is 2×2 shifted for structures and 2×2 shifted for energies, which are extrapolated from a Gaussian smearing of 0.2 eV. Each energy had a search for lower electronic states. rev-vdW-DF2's also tested for a magnet, and the other methods have spin only where it found one. In a bond or a structure the slab's atoms are marked (s) and the layer's (l), and z is from the slab's highest atom under the layer alone. Atoms count as bonded within 1.22 times the sum of their covalent radii plus 0.1 Å, and hollows of different stacking aren't told apart. Wavenumbers are with the slab held still, so by the reduced mass the stretch of a bond to one of its atoms is too low, by up to about half where that atom is much the lighter. The layer is held still too, so the stretch of a heavy atom's bond to one of its light atoms can be several times too low. The layer's copies are spectators, and whatever the equation names is added to them. Every structure has that same count, which stay whole on the slab but are arranged anew, and its energy is taken against the layer alone, as its own search arranged it, which needn't be the lowest way. What is added can squeeze the spectators into the rest of a small cell, which can cost more than on a wide face at this coverage. Only a metal atom that is added, bare or in a complex, may bond to spectators, and not if one of its ligands is their like. Any other bond to one counts as another species, and so as another step. Whether such a layer would form, or last at a process's temperature, isn't tested here.", "the_layer_alone_in_rev-vdW-DF2": {"copies_by_their_bonds": {"C to 1 Ru (×4)": 2}}, "known_errors": ["Against 9 binding energies of H, O and small molecules on Ru, Rh and Ir, derived from measurements, the mean absolute error was 0.33 eV (29% of the mean size) in rev-vdW-DF2, 0.49 (43%) in r²SCAN+rVV10, 0.33 (29%) in optB88-vdW and 0.29 (25%) in RPBE. In rev-vdW-DF2, all of them were too strong. RPBE's error is mostly that of NH₃ and two alkanes, which it binds too weakly or not at all. In rev-vdW-DF2, 7 differences between them of over 0.2 eV (0.61 on average) were 25% off, and 100% had the right sign. So rev-vdW-DF2 missed our pass mark (0.2 eV and 25%, with differences under 50% off and 85% right in sign). Trends between faces are barely tested. No measured case had a halogen, a precursor or a large ligand, or was on Mo or a compound.", "That check is of clean faces. Among spectators only two values were checked, water's binding among O on Ru and CO's barrier to burning among O on Rh (with 0.44 of a layer, against the measured 0.5), and the mean absolute error was 0.18 eV (20% of the mean size) in rev-vdW-DF2, 0.33 (37%) in r²SCAN+rVV10, 0.18 (21%) in optB88-vdW and 0.27 (30%) in RPBE. These are too few for a pass.", "A lower arrangement may exist. A fragment that is no step's reactant has seldom had such a start.", "Of 161 random states and tops on covered faces, a search twice as long from another seed found one lower by over 0.1 eV for 29 (18%), by 1.12 eV at most, and only a higher one for 25. It found one for 1 of the 2 that had none.", "In 14 random cases with no spin in the narrower cells, VASP's r²SCAN+rVV10 gave the saddles' heights over their two ends within 0.008 eV of this program's on average (1.0% of their mean size), and 0.04 eV at worst."], "search": "The learned potential PET-MAD relaxed 66 starts, and then 32 changes to the lowest. Some were set aside, as it bonded to a spectator (4 starts); a spectator broke up (1 start). Another learned potential relaxed the lowest again. DFT relaxed 4 of the proposed structures.", "reaction": "0.5 H2(g) → H*", "its_energy_eV": {"covered": {"rev-vdW-DF2": -0.63, "r²SCAN+rVV10": -0.75, "optB88-vdW": -0.57, "RPBE": -0.5, "range": "0.25 eV, 41% of their mean size (0.18 eV without RPBE)", "signs": "agree"}, "clean": {"rev-vdW-DF2": -0.64, "r²SCAN+rVV10": -0.76, "optB88-vdW": -0.61, "RPBE": -0.53}}, "rise_from_the_clean_face_eV": {"rev-vdW-DF2": 0.01, "r²SCAN+rVV10": 0.01, "optB88-vdW": 0.04, "RPBE": 0.03, "range": "0.03 eV, of values near zero (0.03 eV without RPBE)", "signs": "too near zero to tell"}, "in_rev-vdW-DF2": {"bonded": "H to 3 Ru", "bonded_on_the_clean_face": "H to 2 Ru", "bonds_to_the_slab_Å": {"H1–Ru(s)": [1.89, 1.89, 1.96]}, "bader_charge_e": -0.28, "work_function_eV": {"the_layer_alone": 4.21, "with_it": 4.23}, "wavenumbers_cm-1": "586 888 1108", "to_the_nearest_spectators_Å": ["H1–H(l) 3.84", "H1–H(l) 4.71"], "structure_Å": "H1 0.00 0.00 0.83; Ru(s) 1.01 0.55 -0.75; Ru(s) -0.19 -1.69 0.01; Ru(s) -1.52 0.76 0.01; H(l) 1.52 3.51 1.17; H(l) 4.45 0.71 2.21"}, "notes": ["Some of the clean face's values are from a cell of another width."], "run_times": ["a search for a fragment's layers with the learned potential PET-MAD (198 atoms): 7,000 s on 16 vCPUs (AMD EPYC).", "anneals by molecular dynamics, and relaxations with a learned potential, and not DFT (128 atoms): 88 s on one shared H100.", "relaxations with a learned potential, and not DFT, 2 runs (128 to 129 atoms): 2 s each on one shared H100.", "rev-vdW-DF2 relaxation of a slab in our DFT code, 8 runs (128 to 129 atoms): 254 to 2,240 s each on 16 vCPUs (AMD EPYC, Intel Xeon).", "rev-vdW-DF2 single point on a slab in our DFT code, with a search for lower electronic states, 4 runs (128 to 129 atoms): 129 to 1,474 s each on 16 vCPUs (AMD EPYC, Intel Xeon).", "a search for a fragment's poses with the learned potential PET-MAD (101 atoms): 103 s on 16 vCPUs (AMD EPYC).", "a search for a fragment's poses among spectators with the learned potential PET-MAD (129 atoms): 461 s on 16 vCPUs (AMD EPYC).", "r²SCAN+rVV10 single point on a slab in our DFT code, with a search for lower electronic states, 2 runs (128 to 129 atoms): 284 to 389 s each on 16 vCPUs (AMD EPYC, Intel Xeon).", "optB88-vdW single point on a slab in our DFT code, with a search for lower electronic states, 2 runs (128 to 129 atoms): 104 to 105 s each on 16 vCPUs (AMD EPYC, Intel Xeon).", "RPBE single point on a slab in our DFT code, with a search for lower electronic states, 2 runs (128 to 129 atoms): 68 to 107 s each on 16 vCPUs (AMD EPYC, Intel Xeon).", "rev-vdW-DF2 force constants of an adsorbate by finite differences in our DFT code (129 atoms): 302 s on 16 vCPUs (Intel Xeon)."]}